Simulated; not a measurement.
{"formula": "AgZn6Al", "space_group": "P4/mmm", "property": "Bader charges", "method": {"name": "r²SCAN, with Bader's analysis of the density", "program": "our DFT code", "known_error": "In our tests on over 100 crystals, our DFT code's and VASP's mean charges of an element differed by 0.01 e in the median, and by about 0.3 e at most, in perchlorates, where our DFT code's match a calculation with all the electrons."}, "notes": ["A Bader charge is not an oxidation state: in a salt it's usually smaller, and in an alloy it also counts how the atoms share the space.", "Our own script averages the atoms' charges, and gives any maximum of the density on a bond between two like atoms of a non-metal or metalloid to those atoms.", "Electrons between the atoms, as in an electride, count as an atom's unless the density has a maximum there."], "structure": {"cell": {"a": 5.538, "c": 3.867}, "sites": [["Ag", "1a", 0, 0, 0], ["Zn", "2f", 0, 0.5, 0], ["Zn", "4k", 0.2531, 0.2531, 0.5], ["Al", "1c", 0.5, 0.5, 0]], "relaxed_in": "r²SCAN", "starting_structure": "a calculated one from the Alexandria database"}, "values": {"mean_charges_e": {"Ag": -0.35, "Zn": -0.07, "Al": 0.79}, "mean_basin_volumes_Å3": {"Ag": 17.8, "Zn": 14.8, "Al": 12.2}}, "ground_state": {"method": "r²SCAN", "program": "our DFT code", "energy_above_hull_meV_per_atom": 45, "magnetic_order": "none"}, "run_times": {"this_property": ["Our DFT code, r²SCAN single point with Bader charges (8 atoms, 784 k-points): 19 s on 4 vCPUs (AMD EPYC)."]}}